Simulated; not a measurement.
{"formula": "Ba3CaU2S9", "space_group": "P-3m1", "property": "electric field gradients and quadrupole couplings", "method": {"name": "r²SCAN+rVV10", "program": "dft", "known_error": "In our tests on 74 crystals, none a known magnet or with a U, 83 quadrupole couplings lay typically 10% from the measured ones, but small ones can be far off, and in four salts with nearly degenerate d orbitals Fe's Mössbauer splittings were mostly 1.6 to 3 times too large."}, "notes": ["The gradients are for atoms at rest. Vzz is the tensor's principal value of largest size. A coupling is the size of eQVzz/h, for the isotope's tabulated quadrupole moment Q (Stone, IAEA, INDC(NDS)-0833, 2021). A site's number counts its element's sites in the structure's order.", "Spin–orbit coupling is left out, which can move the gradients at and beside U. In our tests it moved some heavy elements' by next to nothing, and Bi's in Bi₂Se₃ by over half.", "The gradients are those of the magnetic state, whose order, uneven filling of the orbitals or slight distortion can give a site a gradient or an asymmetry that the structure's symmetry forbids. Where it makes a site's atoms differ, the largest is given. An NQR line leaves out the hyperfine field of that order, which would split it.", "The remaining notes are on the crystal's structure and ground state.", "A partly filled 5f shell has several states in r²SCAN, and a calculation can end in one that is up to 0.1 eV per atom above the lowest, with another gap and another ranking of the magnetic orders.", "The ground state's moments on uranium are the spins alone, without the orbital moments that spin–orbit coupling brings. The real moments on uranium, and their order, may be quite different, or they may vanish.", "r²SCAN puts the filled 5f levels of uranium too high and the empty ones too low, so the real gap may be much wider than r²SCAN's.", "With spin–orbit coupling a gap in r²SCAN+rVV10 is usually too narrow, so it needn't be nearer the real one than the gap without.", "r²SCAN+rVV10 can choose the wrong magnetic order, or give one to a crystal that really has none."], "structure": {"cell": {"a": 7.33, "c": 9.02}, "sites": [["Ba", "1a", 0, 0, 0], ["Ba", "2d", "1/3", "2/3", 0.3526], ["Ca", "1b", 0, 0, 0.5], ["U", "2d", "1/3", "2/3", 0.8305], ["S", "3e", 0.5, 0, 0], ["S", "6i", 0.1696, 0.8304, 0.6725]], "relaxed_in": "r²SCAN+rVV10", "starting_structure": "a calculated one from the Alexandria database"}, "values": {"sites": {"Ba1": {"Vzz_1e21_V_per_m2": -0.76, "asymmetry": 0.0, "isotope": "137Ba", "quadrupole_coupling_size_MHz": 4.36, "highest_NQR_line_MHz": 2.18}, "Ba2": {"Vzz_1e21_V_per_m2": 0.23, "asymmetry": 0.0, "isotope": "137Ba", "quadrupole_coupling_size_MHz": 1.3, "highest_NQR_line_MHz": 0.648}, "Ca": {"Vzz_1e21_V_per_m2": -0.142, "asymmetry": 0.0, "isotope": "43Ca", "quadrupole_coupling_size_MHz": 0.14, "highest_NQR_line_MHz": 0.03}, "U": {"Vzz_1e21_V_per_m2": null}, "S1": {"Vzz_1e21_V_per_m2": -1.0, "asymmetry": 0.33, "Vzz_axis": "at 16° to its shortest bond (to U)", "isotope": "33S", "quadrupole_coupling_size_MHz": 1.68, "highest_NQR_line_MHz": 0.855}, "S2": {"Vzz_1e21_V_per_m2": -3.55, "asymmetry": 0.07, "Vzz_axis": "along its bonds to Ca and U", "isotope": "33S", "quadrupole_coupling_size_MHz": 5.95, "highest_NQR_line_MHz": 2.98}}}, "ground_state": {"method": "r²SCAN+rVV10", "program": "dft", "energy_above_hull_meV_per_atom": 40, "magnetic_order": "antiferromagnetic"}, "notes_on_the_results": {"notes": ["In 10²¹ V/m², Vzz comes out as +0.87 (asymmetry 0.00) at U. That isn't given as a value, since the f shell may be partly filled, and this calculation can't be relied on for which of its orbitals are filled.", "By Löwdin's projections, S1's p orbital along the axis of Vzz holds 1.45 electrons, and the two across it 1.56 each on average; S2's p orbital along the axis of Vzz holds 1.52 electrons, and the two across it 1.57 each on average. These counts move charge from anions to cations, so they compare only between sites with like neighbours, and to about 0.03 electron. In our tests an imbalance of under 0.2 electron followed the gradient poorly."]}, "run_times": {"this_property": ["r²SCAN+rVV10 single point with electric field gradients (15 atoms, 100 k-points, spin-polarised): 35 s on 16 vCPUs (Intel Xeon).", "r²SCAN+rVV10 single point (15 atoms, 100 k-points, spin-polarised): 41 s on 16 vCPUs (Intel Xeon).", "Together these used 20 vCPU-minutes."]}}